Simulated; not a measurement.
{"formula": "GaVO4", "space_group": "Cmcm", "property": "point defect", "of": {"defect": "Mg on Ga's site"}, "method": {"name": "HSE06 supercell at one k-point, with the atoms held where r²SCAN left them after a search in PBEsol, and corrected for its size", "program": "VASP 6.6.1, with our DFT code for the band gap and the permittivities, and pydefect 0.10.1 for the correction", "known_error": "Only two deep acceptors' levels were checked, which were 0.06 and 0.13 eV deeper than measured; it binds localised holes less deeply than our study in r²SCAN, by up to 2 eV in the widest gaps."}, "notes": ["Charges from +1 to −1 were calculated, in a supercell of 96 atoms whose images lie 11.2 Å apart. There, at one mean-value k-point, away from Γ, VASP relaxed seven defect structures with PBEsol, and then, with r²SCAN, the best at each charge that the defect held. A relaxation stops, often at its first step in the second functional, once it is predicted to gain under 4 meV more in the first or 8 meV in the second, and that gain is counted. One that runs out of steps may have up to 50 meV left. The size correction (after Kumagai and Oba) uses a static permittivity of 8.9 to 12.8 by axis.", "This Mg has no valence electron left to give once the defect's charge is −1, so at +1 the further holes are on the host's atoms, some of which may have formed a new bond. Only the nearest neighbours are listed, so longer bonds may be left out.", "The remaining notes are on the crystal's structure and ground state.", "In our tests on thirteen oxides of pentavalent V, the gap in r²SCAN was from 13% narrower than the measured one to 30% wider, and more often wider."], "caution": "Some of these results are doubtful; see the notes after them.", "values": {"host_band_gap_eV": 4.76, "stable_charges": [1, 0, -1], "further_charges_may_be_stable": true, "transition_levels": [{"charges": "+1/0", "above_valence_band_eV": 0.36, "below_conduction_band_eV": 4.4}, {"charges": "0/-1", "above_valence_band_eV": 0.55, "below_conduction_band_eV": 4.21}]}, "structure": {"cell": {"a": 5.576, "b": 8.194, "c": 6.017}, "sites": [["Ga", "4a", 0, 0, 0], ["V", "4c", 0, 0.3579, 0.25], ["O", "8f", 0, 0.238, 0.0297], ["O", "8g", 0.2338, 0.9794, 0.25]], "relaxed_in": "r²SCAN", "starting_structure": "a calculated one from the Alexandria database"}, "ground_state": {"method": "r²SCAN", "program": "our DFT code", "energy_above_hull_meV_per_atom": 0, "magnetic_order": "none"}, "notes_on_the_results": {"notes": ["VASP then ran HSE06 on three of the defect's structures and on the perfect cell, with the atoms held. Those are the states that were stable in r²SCAN or might become so, and the hybrid hasn't tested any other charge. The valence-band top is the perfect cell's highest level, moved by r²SCAN's step from its k-point to the true top, and the gap of 4.8 eV is HSE06's by our DFT code.", "As the Fermi level rises through the gap, the defect's charge goes from +1 to 0, then −1. (+1/0) lies 0.36 eV above the valence-band top and 4.40 eV below the conduction-band bottom. (0/−1) lies 0.55 eV above the valence-band top and 4.21 eV below the conduction-band bottom.", "Counting from the valence-band top, the study from r²SCAN's energies, in the same gap, has (0/−1) at 0.69 eV. That study's energy at a charge of 0 isn't plain r²SCAN's, whose self-interaction tends to spread a carrier. The trapped hole's energy is taken from its orbital, as calculated in the same structure without that carrier.", "At a charge of −1, it has 6 O at 2.03 to 2.07 Å, where Ga had 6 O at 1.96 to 2.00 Å. At a charge of 0, with one unpaired electron and 61% of the atoms' spin on one O, it has 6 O at 2.00 to 2.11 Å, where Ga had 6 O at 1.96 to 2.00 Å. At a charge of +1, it has 6 O at 1.95 to 2.24 Å, where Ga had 6 O at 1.96 to 2.00 Å, and lies 0.5 Å off the site, and one O atom has moved 0.9 Å off its site.", "At a charge of 0, HSE06 leaves a force of 1.4 eV/Å, net of any in the perfect cell, on an atom, so that state might gain up to some tenths of an eV by relaxing. With self-interaction taken out, the study in r²SCAN traps a hole 0.69 eV from the valence-band top, at a charge of 0. Methods can differ by half an eV or more on such a carrier, even on one structure.", "No starting structure put a second hole into the first one's distortion, so a state with two may lie lower than any here, which would deepen its level or add one.", "The charge 0 is stable by only 0.10 eV, which is within this method's error, so it may not be stable at all. In the study in r²SCAN, the last hole at a charge of +1 is bound hardly more deeply, if at all, than one that traps itself in the perfect crystal, which gains 0.16 eV with its self-interaction avoided. So it may belong or pass to the host, and that charge may not be stable. In such a compound of V, HSE06's gap may be too wide as well as too narrow, and the levels' depths err with it."]}, "run_times": {"this_property": ["Our DFT code, r²SCAN single point (12 atoms, 60 k-points): 12 s on 4 vCPUs (Intel Xeon).", "Our DFT code, HSE06 single point with band energies (12 atoms, 45 k-points, bands at 3 k-points): 28 s on 16 vCPUs (AMD EPYC).", "Our DFT code, r²SCAN single point with band energies (12 atoms, 180 k-points, bands at 4 k-points): 15 s on 4 vCPUs (Intel Xeon).", "Our DFT code, r²SCAN DFPT Γ-point phonons, permittivity and Born charges with their ground state (12 atoms, 60 k-points, further k-points of its own for the field's response): 12 s on 16 vCPUs (AMD EPYC).", "pydefect, finite-size charge corrections, 13 runs: 2 to 5 s each on 4 vCPUs, summing to 38 s.", "Its runs, timed or not, include those on the perfect crystal, and the semilocal search for the defect's structures."]}}